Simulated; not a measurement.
{"formula": "LiCaCu2Cl6", "space_group": "P-1", "property": "orbital make-up of the electronic states", "method": {"name": "r²SCAN+U (U = 3 eV on Cu), with Löwdin's projections of the states", "program": "our DFT code", "known_error": "In our tests on eleven compounds of Cr to Ni, VASP's U, which acts on other orbitals than our DFT code's, gave the d states 1 to 9 points more of the valence edge, in one made the lowest empty state another band's, and moved the d states' centre up by up to 0.4 eV and the anion's p down by up to 0.6 in the five where those were compared, while another choice of orbitals often changes a share by 10 to 60% of itself."}, "notes": ["Our DFT code projects the states on free atoms' orbitals, made orthogonal by Löwdin's method, and our own script averages over energy, so counts and shares are approximate.", "A shell's centre is the mean energy of the middle 80% of its filled states, over all its element's atoms, and its marks are the means around their 10% and 90% points. Its count includes its share of the bonds, so a formally empty shell has one too.", "Energies are from the valence-band top, and states are counted down to −12 eV, or −17 for Cl 3p. A shell may have gaps between its marks, so its centre is a mean and needn't be a level. Weight in a distant band can pull a mark far out, and the centre too.", "The U lowers the filled states of the shell that it acts on and raises the empty ones, so these figures depend on its size.", "The shares of the highest filled and the lowest empty state are means over any states that are degenerate with them. Those within 0.3 eV can differ, since a flatter band nearby can outweigh that state.", "The rest of the states lies in shells that aren't named, such as most elements' outer s, or in no orbital, as between the atoms. Most metals' empty p shells aren't projected on, so their neighbours' counts and shares take in part of that weight.", "The empty d shell of Ca is projected on for the shares, and not for the counts.", "The d shell of Ca is wide enough to take in part of the neighbours' states, so its weight in the filled states can be too high.", "The remaining notes are on the crystal's structure and ground state.", "In our tests on five chlorides and bromides, the gap in r²SCAN with a U was up to 1.5 eV too narrow.", "r²SCAN+U can choose the wrong magnetic order, or give one to a crystal that really has none."], "caution": "The crystal's structure or ground state is in some doubt; see the notes after the results.", "structure": {"cell": {"a": 6.649, "b": 8.251, "c": 8.497, "alpha": 86, "beta": 80.77, "gamma": 83.89}, "sites": [["Li", "2i", 0.238, 0.2205, 0.2743], ["Ca", "2i", 0.2557, 0.6023, 0.9027], ["Cu", "2i", 0.2118, 0.0989, 0.7588], ["Cu", "2i", 0.3076, 0.7487, 0.4068], ["Cl", "2i", 0.104, 0.9416, 0.2893], ["Cl", "2i", 0.1077, 0.646, 0.6223], ["Cl", "2i", 0.1355, 0.2895, 0.9729], ["Cl", "2i", 0.3627, 0.5388, 0.2059], ["Cl", "2i", 0.3761, 0.2328, 0.5457], ["Cl", "2i", 0.4162, 0.8881, 0.855]], "relaxed_in": "r²SCAN+U (U = 3 eV on Cu)", "starting_structure": "a calculated one from the Alexandria database"}, "values": {"filled_shells": {"Cu 3d": {"electrons_per_atom": 9.6, "centre_eV": -2.4, "lower_mark_eV": -4.1, "upper_mark_eV": -0.7}, "Cl 3p": {"electrons_per_atom": 5.7, "centre_eV": -2.6, "lower_mark_eV": -4.2, "upper_mark_eV": -0.9}}, "shares_within_0.3_eV_of_the_valence_band_top_percent": {"Cu 3d": 69, "Cl 3p": 27, "the rest": 3}, "shares_within_0.3_eV_of_the_conduction_band_bottom_percent": {"Cu 3d": 64, "Cl 3p": 34, "the rest": 2}, "shares_of_the_highest_filled_state_percent": {"Cu 3d": 67, "Cl 3p": 30, "the rest": 3}, "shares_of_the_lowest_empty_state_percent": {"Cu 3d": 67, "Cl 3p": 31, "the rest": 2}, "other_spins_edge_below_the_valence_band_top_eV": 0.49, "other_spins_edge_above_the_conduction_band_bottom_eV": 4.09, "top_and_bottom_have_opposite_spins": false}, "ground_state": {"method": "r²SCAN+U", "program": "our DFT code", "energy_above_hull_meV_per_atom": 47, "magnetic_order": "ferromagnetic", "kind_of_order_is_decided_in_this_method": false}, "notes_on_the_results": {"notes": ["The remaining notes are on the crystal's structure and ground state.", "The crystal's relaxation began in space group C2/c with 20 atoms in the primitive cell, and didn't keep that symmetry.", "The magnetic order is undecided, since the lowest states are too close to rank with confidence.", "The electrons with a U may settle in several states, and this is the lowest that a search found in this cell."]}, "run_times": {"this_property": ["Our DFT code, r²SCAN+U single point with density of states, 2 runs (40 atoms, 36 k-points, 210-point k-mesh for the density of states, spin-polarised): 11 to 19 min each on 16 vCPUs (Intel Xeon).", "Of these, the runs added for the analysis of the shells (methods run: r²SCAN+U) used 5.0 vCPU-hours.", "Of these, the runs added for the analysis of the band edges (methods run: r²SCAN+U) used 3.0 vCPU-hours.", "A calculation may also rest on runs that weren't added for it."]}}